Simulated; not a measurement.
{"formula": "Cu6Ga2Al", "space_group": "C2/m", "property": "plasma frequency and Fermi velocity", "method": {"name": "r²SCAN", "program": "The DFT code and BoltzTraP2 26.3.1", "known_error": "In our tests on 28 metals, its plasma frequencies missed the measured ones by 13% in the median and were mostly too high, most of all in the magnets Fe and FeSn, at 1.7 and 2.6 times the measured."}, "notes": ["BoltzTraP2 interpolated the bands from 3924 irreducible k-points. The sums over the Fermi surface are at 300 K, without spin–orbit coupling. The plasma frequency is Drude's, unscreened. All electrons are taken to have one mean free path λ, which isn't calculated. Correlations that make electrons heavier are left out."], "structure": {"cell": {"a": 7.866, "b": 3.799, "c": 7.725, "beta": 103.54}, "sites": [["Cu", "4i", 0.0006, 0, 0.6652], ["Cu", "4i", 0.3317, 0, 0.1089], ["Cu", "4i", 0.3346, 0, 0.4434], ["Ga", "4i", 0.3291, 0, 0.7634], ["Al", "2a", 0, 0, 0]], "relaxed_in": "r²SCAN", "starting_structure": "a calculated one from the Alexandria database"}, "values": {"plasma_frequency_eV": 7.53, "rms_fermi_velocity_1e5_m_per_s": 10.8, "resistivity_times_mean_free_path_1e-16_ohm_m2": 9.69, "lowest_plasma_frequency_eV": 7.23, "highest_plasma_frequency_eV": 7.74, "resistivity_times_mean_free_path_along_best_axis_1e-16_ohm_m2": 9.42, "resistivity_times_mean_free_path_along_worst_axis_1e-16_ohm_m2": 10.1}, "ground_state": {"method": "r²SCAN", "program": "dft", "energy_above_hull_meV_per_atom": 60, "magnetic_order": "none"}, "notes_on_the_results": {"notes": ["The plasma frequency is 7.74 eV at 5° from the normal to the ab plane, 7.60 along b and 7.23 at 5° from a, with a root mean square of 7.53. On their own k-mesh, these sums have 0.23 states per eV and atom at the Fermi level.", "The resistivity times λ is 9.42 × 10⁻¹⁶ Ω m² along b, 9.56 at 4° from c and 10.1 at 4° from the normal to the bc plane, with a harmonic mean of 9.69."]}, "run_times": {"this_property": ["r²SCAN single point with band energies, 11 runs (9 atoms, 384 k-points): from 10 s (bands at 180 k-points) to 21 s (bands at 981 k-points) on 16 vCPUs (AMD EPYC), summing to 3.1 min.", "BoltzTraP2, band interpolation and Boltzmann transport, 3 runs (9 atoms, 6 bands): from 7 s (180 irreducible k-points) to 17 s (1,334 irreducible k-points) on 4 vCPUs (AMD EPYC), summing to 38 s.", "BoltzTraP2, band interpolation and Boltzmann transport (9 atoms, 6 bands, 3,924 irreducible k-points): 44 s on 32 vCPUs (AMD EPYC).", "Together these used 75 vCPU-minutes."]}}